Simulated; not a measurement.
{"formula": "La(CN2)F", "space_group": "Cmcm", "property": "core-level binding energy in X-ray photoemission", "of": {"line": "C 1s"}, "method": {"name": "HSE06 without the valence electrons' spin–orbit coupling, with a core electron taken out of one atom in a supercell of 60 atoms, and the valence electrons relaxed (ΔSCF)", "program": "dft", "known_error": "In our tests without moments, this calculation in HSE06 missed 25 measured lines of B to Ti by 0.45 eV on average, mostly on the low side."}, "notes": ["The hole leaves the supercell charged. The DFT code adds 0.54 eV for its periodic images, with the electrons' permittivity of 3.4 to 4.9 that it gives in r²SCAN.", "Counted from the valence band's top, an energy tells as much of that top as of the atom's charge, and a spectrum that is counted from the Fermi level would lie higher.", "The energies are the calculation's own, with no measured line to set their scale. In the supercell, the DFT code's search for a lower state of the electrons was off. Satellites, vibrations and surfaces are left out.", "The remaining notes are on the crystal's structure and ground state.", "The gap in r²SCAN is typically 20 to 30% too narrow, by our tests."], "values": {"binding_energy_from_the_valence_band_top_eV": 284.57, "counted_from": "the valence band's top"}, "structure": {"cell": {"a": 3.877, "b": 8.736, "c": 7.84}, "sites": [["La", "4c", 0, 0.2774, 0.25], ["C", "4a", 0, 0, 0], ["N", "8f", 0, 0.1316, 0.5525], ["F", "4c", 0, 0.5822, 0.25]], "relaxed_in": "r²SCAN", "starting_structure": "a calculated one from the Materials Project"}, "ground_state": {"method": "r²SCAN", "program": "dft", "energy_above_hull_meV_per_atom": 0, "magnetic_order": "none"}, "notes_on_the_results": {"notes": ["The same calculation in plain r²SCAN gives 285.27 eV. Part of that difference is the core's own, and alike in all of the element's crystals."]}, "run_times": {"this_property": ["HSE06 single point (10 atoms, 48 k-points): 10 s on 16 vCPUs (AMD EPYC).", "r²SCAN DFPT permittivity and Born charges with their ground state (10 atoms, 80 k-points, further k-points of its own for the field's response): 11 s on 16 vCPUs (AMD EPYC).", "pydefect, image-charge correction: 2 s on 4 vCPUs (AMD EPYC).", "HSE06 ΔSCF core-level binding energy from a ground state and a spin-polarised core-hole run (60 atoms, 8 k-points): 14 min on 32 vCPUs (AMD EPYC).", "r²SCAN single point (10 atoms, 48 k-points): 10 s on 4 vCPUs (AMD EPYC).", "r²SCAN ΔSCF core-level binding energy from a ground state and a spin-polarised core-hole run (60 atoms, 8 k-points): 45 s on 16 vCPUs (AMD EPYC).", "Together these used 7.9 vCPU-hours."]}}